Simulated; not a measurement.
{"formula": "Sr2OsH6", "space_group": "Fm-3m", "property": "Mössbauer parameters", "of": {"nucleus": "189Os"}, "method": {"name": "r²SCAN", "program": "dft", "known_error": "In our tests its isomer shifts missed 5 measured ones by 0.18 mm/s on average, of a range of 5.3."}, "notes": ["The parameters are for atoms at rest. They are calculated with harder PAW data than usual. Velocities are for the γ ray of 36.2 keV.", "The isomer shift is against a source of ¹⁸⁹Ir, from the density at the nucleus by a straight line that is fitted to the measured shifts of 5 sites. So few sites, none of them in an alloy, make the known error itself unsure, and three of them are complex ions, which we calculated in salts of our own choice.", "The values leave out spin–orbit coupling.", "The remaining notes are on the crystal's structure and ground state.", "The gap in r²SCAN is typically 20 to 30% too narrow, by our tests.", "With spin–orbit coupling a gap in r²SCAN is usually too narrow, so it needn't be nearer the real one than the gap without."], "values": {"sites": {"Os": {"isomer_shift_mm_per_s": 0.33, "quadrupole_coupling_mm_per_s": 0}}}, "structure": {"cell": {"a": 7.617}, "sites": [["Sr", "8c", 0.25, 0.25, 0.25], ["Os", "4a", 0, 0, 0], ["H", "24e", 0.2263, 0, 0]], "relaxed_in": "r²SCAN", "starting_structure": "a calculated one from the Materials Project"}, "ground_state": {"method": "r²SCAN", "program": "dft", "energy_above_hull_meV_per_atom": 0, "magnetic_order": "none"}, "notes_on_the_results": {"notes": ["By Löwdin's projections, Os's d orbitals hold 7.30 electrons. These counts move charge from anions to cations, so they compare only between sites with like neighbours, and to about 0.03 electron."]}, "run_times": {"this_property": ["r²SCAN single point with electric field gradients (9 atoms, 7×7×7 k-mesh, 800 eV cutoff): 5 s on 4 vCPUs (AMD EPYC).", "r²SCAN single point (9 atoms, 7×7×7 k-mesh): 3 s on 4 vCPUs (AMD EPYC).", "Together these used 32 vCPU-seconds."]}}